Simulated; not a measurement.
{"formula": "CuSnVS4", "space_group": "Imma", "property": "dielectric response", "method": {"name": "PBEsol+U (U = 2.4 eV on V) perturbation theory, at 0 K", "program": "dft", "known_error": "In our tests of PBEsol on magnetic insulators, nearly all with a U, the electronic permittivity was typically 17% above the measured one (17 crystals, whose mean errors ran from 5 to 40%), and the static one typically 15% off, mostly too high, and at worst by about 43% (19, many measured at room temperature)."}, "notes": ["HSE06, or a U, can also open a gap in a crystal that is really a metal, and an insulator's response then doesn't apply to it.", "The remaining notes are on the crystal's structure and ground state.", "r²SCAN can give a metal moments that are too large, or that the real one lacks, and can choose the wrong order."], "caution": "Some of these results are doubtful; see the notes after them.", "values": {"static_permittivity": null, "electronic_permittivity": null, "ionic_permittivity": null, "refractive_index": null, "principal_refractive_indices": null, "birefringence": null, "reflectance_below_the_gap": null, "electronic_polarisability_Å3_per_formula_unit": null, "static_permittivity_tensor": null, "electronic_permittivity_tensor": null, "born_charges_e": null, "infrared_active_frequencies_cm-1": null, "permittivity_that_each_adds": null, "other_optical_frequencies_cm-1": null, "highest_polar_longitudinal_frequency_cm-1": null}, "structure": {"cell": {"a": 7.023, "b": 7.316, "c": 10.385}, "sites": [["Cu", "4e", 0, 0.25, 0.6328], ["Sn", "4a", 0, 0, 0], ["V", "4c", 0.25, 0.25, 0.25], ["S", "8h", 0, 0.0153, 0.2469], ["S", "8i", 0.2461, 0.25, 0.4874]], "relaxed_in": "r²SCAN", "starting_structure": "a calculated one from the Materials Project"}, "ground_state": {"method": "r²SCAN", "program": "dft", "energy_above_hull_meV_per_atom": 0, "magnetic_order": "antiferromagnetic"}, "notes_on_the_results": {"notes": ["No permittivity is given. In r²SCAN the gap is under 0.3 eV, so the crystal was relaxed again in PBEsol+U, with a U of 2.4 eV on V. These results are for that crystal, and the structure that is given is the one from which it began. The new cell is 1.7% smaller, and its gap on the k-mesh is 0.04 eV. In PBEsol+U the crystal has no gap, so it screens a steady field completely.", "The crystal has no gap in r²SCAN, and a separate run found one of 0.74 eV in HSE06. That gap is without spin–orbit coupling, which could narrow or close it.", "The remaining notes are on the crystal's structure and ground state.", "The ground state's bands, in r²SCAN, touch or overlap only slightly, and that functional can close a real gap."]}, "run_times": {"this_property": ["r²SCAN+U single point, 2 runs (28 atoms, 24 k-points, spin-polarised): 58 to 80 s each on 4 vCPUs (Intel Xeon).", "r²SCAN+U single point (28 atoms, 180 k-points, spin-polarised): 81 s on 16 vCPUs (Intel Xeon).", "r²SCAN+U search for the lowest filling of the orbitals (28 atoms, 4 k-points, spin-polarised, light settings): 3.5 min on 4 vCPUs (Intel Xeon).", "r²SCAN+U relaxation (28 atoms, 72 k-points, spin-polarised, 5 steps): 51 s on 16 vCPUs (Intel Xeon).", "PBEsol+U single point, 6 runs (28 atoms, 24 k-points, spin-polarised): 42 to 70 s each on 4 vCPUs (Intel Xeon), summing to 5.6 min.", "PBEsol+U single point (28 atoms, 200 k-points, spin-polarised): 49 s on 16 vCPUs (Intel Xeon).", "PBEsol+U search for the lowest filling of the orbitals (28 atoms, 4 k-points, spin-polarised, light settings): 3.9 min on 4 vCPUs (Intel Xeon).", "PBEsol+U relaxation (28 atoms, 72 k-points, spin-polarised, 5 steps): 51 s on 16 vCPUs (Intel Xeon).", "PBEsol+U single point with band energies, 3 runs (28 atoms, 200 k-points, spin-polarised): from 15 s (bands at 7 k-points) to 97 s (bands at 108 k-points) on 16 vCPUs, summing to 2.7 min.", "Together these used 2.8 vCPU-hours."]}}